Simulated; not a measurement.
{"formula": "Cm2O2S", "space_group": "P-3m1", "property": "electric field gradients and quadrupole couplings", "method": {"name": "r²SCAN", "program": "dft", "known_error": "In our tests on 74 crystals, none a known magnet or with a U, 83 quadrupole couplings lay typically 10% from the measured ones, but small ones can be far off, and in four salts with nearly degenerate d orbitals Fe's Mössbauer splittings were mostly 1.6 to 3 times too large."}, "notes": ["The gradients are for atoms at rest. Vzz is the tensor's principal value of largest size. A coupling is the size of eQVzz/h, for the isotope's tabulated quadrupole moment Q (Stone, IAEA, INDC(NDS)-0833, 2021).", "Spin–orbit coupling is left out, which can move the gradients at and beside Cm. In our tests it moved some heavy elements' by next to nothing, and Bi's in Bi₂Se₃ by over half.", "The gradients are those of the magnetic state, whose order, uneven filling of the orbitals or slight distortion can give a site a gradient or an asymmetry that the structure's symmetry forbids. Where it makes a site's atoms differ, the largest is given. An NQR line leaves out the hyperfine field of that order, which would split it.", "The remaining notes are on the crystal's structure and ground state.", "Rough estimates, from structures that learned potentials relaxed, put some other structures of this formula higher, and DFT didn't calculate them.", "Nearly all the compounds of Cm from which the hull is built are copies of like elements' compounds, so a missing competing phase is likelier than usual.", "The gap in r²SCAN is typically 20 to 30% too narrow, by our tests.", "With spin–orbit coupling a gap in r²SCAN is usually too narrow, so it needn't be nearer the real one than the gap without.", "r²SCAN can choose the wrong magnetic order, or give one to a crystal that really has none."], "structure": {"cell": {"a": 3.914, "c": 6.746}, "sites": [["Cm", "2d", "1/3", "2/3", 0.2795], ["O", "2d", "1/3", "2/3", 0.6283], ["S", "1a", 0, 0, 0]], "relaxed_in": "r²SCAN", "starting_structure": "a guess, made by putting other elements into another crystal's structure, with its cell estimated from like compounds, by learned potentials and a fit to DFT's volumes"}, "values": {"sites": {"Cm": {"Vzz_1e21_V_per_m2": null}, "O": {"Vzz_1e21_V_per_m2": -1.22, "asymmetry": 0.02, "Vzz_axis": "along c (towards a neighbouring Cm)", "isotope": "17O", "quadrupole_coupling_size_MHz": 0.755, "highest_NQR_line_MHz": 0.227}, "S": {"Vzz_1e21_V_per_m2": 1.37, "asymmetry": 0.0, "isotope": "33S", "quadrupole_coupling_size_MHz": 2.3, "highest_NQR_line_MHz": 1.15}}}, "ground_state": {"method": "r²SCAN", "program": "dft", "energy_above_hull_meV_per_atom": 0, "magnetic_order": "antiferromagnetic"}, "notes_on_the_results": {"notes": ["In 10²¹ V/m², Vzz comes out as +2.24 (asymmetry 0.16) at Cm. That isn't given as a value, since the f shell may be partly filled, and this calculation can't be relied on for which of its orbitals are filled.", "Among the atoms of O, Vzz lies along 2 different directions.", "By Löwdin's projections, O's p orbital along the axis of Vzz holds 1.65 electrons, and the two across it 1.63 each on average. These counts move charge from anions to cations, so they compare only between sites with like neighbours, and to about 0.03 electron. In our tests an imbalance of under 0.2 electron followed the gradient poorly."]}, "run_times": {"this_property": ["r²SCAN single point with electric field gradients (20 atoms, 144 k-points, spin-polarised): 64 s on 16 vCPUs (Intel Xeon).", "r²SCAN single point (20 atoms, 144 k-points, spin-polarised): 48 s on 16 vCPUs (Intel Xeon).", "Together these used 30 vCPU-minutes."]}}